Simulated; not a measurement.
{"formula": "KYCu2O4", "space_group": "P4/mmm", "property": "band gap", "method": {"name": "HSE06, without phonons or spin–orbit coupling", "program": "dft", "known_error": "In our tests on nine magnetic oxides of copper, HSE06's gap was always wider than the measured one, by 1.4 eV on average."}, "notes": ["Whether the gap is direct is judged in the zone of the magnetic cell, which is twice as large as the crystal's primitive cell and folds its bands.", "The remaining notes are on the crystal's structure and ground state.", "r²SCAN binds monovalent Cu in oxides too weakly against divalent Cu and the metal, by about 0.1 eV for each Cu atom in our test against measurement. So it makes Cu₂O unstable against CuO and Cu, though the real one is stable.", "r²SCAN can choose the wrong magnetic order, or give one to a crystal that really has none."], "structure": {"cell": {"a": 3.846, "c": 7.036}, "sites": [["K", "1a", 0, 0, 0], ["Y", "1b", 0, 0, 0.5], ["Cu", "2h", 0.5, 0.5, 0.2795], ["O", "4i", 0, 0.5, 0.2978]], "relaxed_in": "r²SCAN", "starting_structure": "a calculated one from the Materials Project"}, "values": {"band_gap_eV": 2.42, "gap_type": "indirect", "least_direct_gap_eV": 3.11, "sizes_of_the_largest_moments_within_atomic_spheres_μB": {"Cu": 0.65}}, "ground_state": {"method": "r²SCAN", "program": "dft", "energy_above_hull_meV_per_atom": 6, "band_gap_eV": 0.25, "magnetic_order": "antiferromagnetic"}, "run_times": {"this_property": ["HSE06 single point (16 atoms, 32 k-points, spin-polarised): 28 s on 16 vCPUs (Intel Xeon)."]}}